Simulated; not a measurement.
{"formula": "Sc3Ni2RhSn3", "space_group": "P-62m", "property": "surface energy and work function", "of": {"face": "(1 0 -1 0)", "terminations": ["Sn, with Ni at 0.33 Å beneath it as cut", "ScRhSn, with Sn at 1.78 Å beneath it as cut"]}, "method": {"name": "r²SCAN on a slab", "program": "dft", "known_error": "In our r²SCAN tests, work functions were 0.2 eV too low on average and up to 0.7 (37 faces of 16 crystals), and five elements' mean surface energies within 21% of measurement; compounds' are untested."}, "notes": ["The slab has no spin, so any moment that Ni would take up at the face is left out.", "The surface stress is rough: in our test on one face of a metal, it went from 0.8 to 1.9 N/m with the mesh and the thickness.", "The slab's two sides differ, so its energy and stress are their means, and any pair of numbers is in the order of the terminations.", "The slab is bare and stoichiometric. A learned potential (PET-OMat) chose its cut and starting positions, from which r²SCAN relaxed it, with its middle held. A reconstruction may have been missed, and no other thickness was tried.", "The values leave out spin–orbit coupling."], "values": {"mean_surface_energy_J_per_m2": 1.5, "work_function_eV": [4.51, 4.27], "mean_tensile_surface_stress_averaged_over_directions_N_per_m": 1.3, "outer_atoms_move_out_from_slab_middle_A": [{"Sn": 0.18}, {"Sc": -0.25, "Rh": -0.19, "Sn": 0.29}]}, "structure": {"cell": {"a": 7.312, "c": 3.507}, "sites": [["Sc", "3f", 0.3934, 0, 0], ["Ni", "2d", "1/3", "2/3", 0.5], ["Rh", "1a", 0, 0, 0], ["Sn", "3g", 0.719, 0, 0.5]], "relaxed_in": "r²SCAN", "starting_structure": "a calculated one from the Open Quantum Materials Database", "slab": {"atoms": 18, "thickness_A": 12.7, "surface_cell": {"a": 3.51, "b": 7.31, "gamma": 90.0}}}, "ground_state": {"method": "r²SCAN", "program": "dft", "energy_above_hull_meV_per_atom": 15, "magnetic_order": "none"}, "notes_on_the_results": {"notes": ["The cut breaks 15.6 Sc–Sn (3.11 Å), 7.8 Rh–Sn (2.70 Å), 7.8 Sc–Ni (2.85 Å), 3.9 Ni–Sn (2.65 Å) and 3.9 Sc–Rh (2.88 Å) bonds per nm², for the two new faces together.", "Another cut of this face gives 1.56 J/m²."]}, "run_times": {"this_property": ["The learned potential PET-OMat, first guess at the structure, which DFT may not use (9 atoms): 10 s on 4 vCPUs (AMD EPYC).", "The learned potential PET-OMat, screening and relaxations of candidate slabs, 3 runs (at most 112 atoms): from 57 s (1 face) to 6.3 min (10 faces) on 16 vCPUs, summing to 8.7 min.", "r²SCAN relaxation in a fixed cell, 4 runs (cell with vacuum, 5 steps): from 45 s (27 atoms, 33 k-points) to 86 s (36 atoms, 33 k-points) on 16 vCPUs, summing to 4.3 min.", "r²SCAN single point, 5 runs: from 65 s (18 atoms, 128 k-points, cell with vacuum) to 1.8 min (45 atoms, 49 k-points, cell with vacuum) on 16 vCPUs, summing to 7.0 min.", "r²SCAN single point, 3 runs (9 atoms): from 2.2 min (1,440 k-points) to 3.0 min (1,408 k-points) on 4 vCPUs (Intel Xeon), summing to 7.8 min.", "Together these used 5.9 vCPU-hours.", "These runs were for 4 cuts of its faces together."]}}